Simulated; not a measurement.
{"material": "amorphous SiO₂/largely crystalline HfO₂ with an oxide layer of 50% Sc and 50% Ta, at 10.9×10¹⁴ cations/cm²", "family": "thinner and thicker dipole layers between amorphous silica and largely crystalline hafnia", "design": {"dopant": "Ta", "codopant": "Sc", "share": 50, "cations": 12}, "added_cations_1e14_per_cm2": {"Sc": 5.44, "Ta": 5.44}, "method": "Learned potentials made this structure. NEP89 quenched the two films, and PET-MAD relaxed them, and then, with every mass set to 25 u, melted the middle of the stack at 5000 K, held it at 3200 K for 4.5 ps, cooled it to 1400 K in 9 ps and then to 100 K, and relaxed it. r²SCAN at 500 eV (PAW, Γ point, dipole correction) then relaxed it for up to 12 steps, towards 0.12 eV/Å. Atoms tagged 0 stayed where the potentials put them, and those tagged 2 moved as one body. The undoped stacks' and crystalline oxides' values were calculated beforehand in the DFT code, with the same PAW files. A threshold shift is the vacuum step of a blank, which is the same stack with a layer of HfO₂, less this stack's. The blank's layer has as many cations as this one. What HSE06 adds to the blank is taken from a blank with eight. No cell was tested for whether bonds still join the silica to the hafnia.", "check_against_measurements": "At this dose the method failed its check. With La, Al and Y, mean shifts from the blank were 0.37 V off, where predicting no shift gives 0.29, though the three came out in the measured order. From the stack with no layer, which wasn't the check's zero, they were 0.20 V off. The measured values were interpolated or scaled from other doses, and the other elements and quantities are unchecked at this one. Measured with Sc alone, in other stacks: −0.05 V for a whole film of its oxide, with fixed charge taken out (Adachi et al., ECS Transactions 11(4), 157, 2007). Measured with Ta alone, in other stacks: about +0.1 V from a cap of unknown dose (Sato et al., VLSI Symposium 2008).", "limits": "There is no silicon channel, gate metal or fixed charge, and the layer was put at the interface by hand. The potentials have no explicit long-range electrostatics. PET-MAD's energies favour large dipoles more than r²SCAN's do, so it probably exaggerates differences between layers. The slab's free faces can set its gap. The melt's height is fixed by an assumed volume for each oxide, which the added thickness mostly repeats.", "note": "This is one small glass. Its step scatters from glass to glass by 0.6 to 1.2 V, depending on the layer, so only the mean of many is a prediction. A state's shares are as the DFT code divides it among the atoms, and another division would give other shares.", "zero_of_the_shifts": "The blank only adds HfO₂ to HfO₂, which should shift nothing, yet its vacuum step lies 0.41 ± 0.05 V from that of the stack with no layer, for an unknown cause. So the zero of these shifts is unsure by about that much, and those from the blank were mostly more negative than the measured ones. This layer's mean shift is negative from the blank and positive from the stack with no layer, so the calculation doesn't show which way it moves a threshold.", "threshold_shift_of_all_cells_V": {"mean": -0.111, "standard_error": 0.075, "cells": 128, "mean_from_the_stack_with_no_layer": 0.299}, "r2SCAN": {"vacuum_step_hafnia_less_silica_eV": -1.565, "slab_gap_eV": 4.248, "highest_filled_state_shares": {"O": 0.95, "Si": 0.02, "Hf": 0.01, "Sc": 0.02, "Ta": 0.0}, "lowest_empty_state_shares": {"O": 0.35, "Si": 0.0, "Hf": 0.13, "Sc": 0.04, "Ta": 0.49}, "threshold_shift_V": -0.522, "largest_force_left_eV_per_angstrom": 0.102, "dopants": {"Sc": {"effective_coordination_number": 5.2, "oxygen_bond_angstrom": 2.086, "share_of_its_oxygens_on_Si": 0.14, "share_of_its_oxygens_on_Hf": 0.68}, "Ta": {"effective_coordination_number": 5.18, "oxygen_bond_angstrom": 1.945, "share_of_its_oxygens_on_Si": 0.17, "share_of_its_oxygens_on_Hf": 0.62}}, "Si_O_Si_bridges": 44, "oxygens_on_one_Si": 8, "O_O_bonds": 0}, "structure_from_the_learned_potentials": {"cell_angstrom": [10.5, 10.5, 31.0], "elements": "O O Si O Si O O O O O Si Si O O O O O O O Si O O Si O O O O O Si O O O O Si O Si O Si O O Si O O O Si O O O Si O Si Si Si Si Si O O O O O O O O O Si Si Si Si O Si O Si O O O Hf O O O O O O O Hf Hf O O O O O Hf Hf O O O O O O Hf Hf O O Hf O Hf O O Hf Hf O Hf Hf O O Hf O Hf O O Hf O O O O O O Hf O Hf O O Hf O O O Hf O Hf Hf O O Hf Hf O Sc Sc O O O O Sc O Ta O O O Ta O O Ta Ta Sc Sc O O O Ta O O Sc Ta O O O O O O O O O", "tags": "111011001000011111000100110010101011101010011011010000000011000001111111212212121112222111212211112111111221122112221222212122221122111211222112111111111111111111111111111111111111", "positions_angstrom": [[10.296, 10.416, 14.859], [10.388, 4.309, 9.942], [1.214, 0.686, 9.507], [2.556, 7.418, 8.951], [9.696, 8.975, 14.294], [8.19, 9.358, 13.83], [2.048, 0.667, 8.124], [3.734, 3.728, 6.19], [1.273, 9.653, 10.018], [0.396, 8.59, 7.906], [4.088, 7.032, 8.601], [5.14, 9.681, 7.072], [4.251, 5.845, 7.513], [2.947, 0.822, 13.123], [4.088, 10.35, 10.971], [4.132, 2.507, 11.438], [0.334, 7.401, 10.315], [0.733, 5.813, 12.234], [7.866, 5.01, 7.801], [4.957, 4.532, 6.875], [5.914, 10.472, 8.273], [10.257, 1.413, 9.421], [1.022, 4.642, 8.764], [4.654, 8.32, 7.811], [8.245, 10.441, 9.54], [6.293, 8.999, 10.456], [7.579, 8.41, 8.102], [7.849, 2.363, 8.541], [1.028, 4.578, 11.147], [9.134, 9.117, 6.03], [7.382, 8.124, 18.106], [1.551, 3.405, 7.852], [7.274, 4.465, 10.138], [1.189, 8.236, 9.254], [8.127, 1.965, 11.143], [10.291, 7.094, 11.797], [4.514, 7.874, 12.031], [7.139, 3.821, 8.621], [3.694, 3.492, 13.915], [9.204, 5.132, 5.658], [4.538, 3.622, 12.516], [6.347, 9.361, 5.996], [3.873, 10.435, 6.398], [2.12, 4.975, 9.951], [5.159, 9.313, 11.585], [7.524, 7.031, 5.915], [4.132, 5.145, 12.051], [1.364, 3.46, 12.21], [2.306, 0.413, 6.54], [2.026, 1.472, 10.621], [7.704, 5.474, 6.253], [7.001, 9.549, 9.096], [0.225, 5.644, 6.046], [2.143, 3.384, 6.31], [7.676, 8.526, 6.477], [5.615, 3.677, 8.092], [6.231, 4.824, 5.846], [2.024, 1.841, 5.807], [4.903, 6.524, 9.88], [8.435, 4.2, 12.454], [0.423, 7.21, 5.59], [0.58, 5.734, 7.64], [1.295, 9.807, 5.875], [1.266, 4.502, 5.481], [0.193, 8.676, 6.315], [4.984, 6.414, 11.489], [7.777, 5.324, 11.44], [8.656, 1.484, 9.677], [8.824, 6.542, 11.446], [7.636, 2.781, 12.459], [6.114, 3.306, 12.686], [3.268, 1.137, 11.582], [9.271, 6.787, 23.684], [4.088, 8.08, 21.626], [7.521, 9.54, 25.457], [5.774, 8.251, 25.078], [4.211, 0.903, 18.064], [2.275, 4.267, 23.494], [2.419, 2.571, 19.742], [4.025, 1.857, 25.516], [9.714, 7.911, 15.538], [7.614, 2.862, 21.541], [0.588, 5.338, 21.841], [9.277, 3.008, 25.082], [0.523, 0.423, 23.983], [5.779, 4.259, 23.497], [0.527, 1.857, 25.511], [1.414, 5.782, 15.23], [7.459, 0.708, 18.307], [1.481, 8.192, 16.979], [9.272, 8.252, 25.076], [9.428, 9.344, 21.386], [4.018, 9.541, 25.452], [7.522, 7.099, 25.504], [4.046, 2.85, 21.653], [7.441, 5.413, 21.621], [3.793, 0.182, 21.807], [7.722, 8.099, 21.346], [7.523, 5.668, 23.978], [5.945, 1.255, 17.136], [7.569, 0.049, 21.904], [9.332, 0.233, 19.91], [5.926, 9.071, 21.456], [3.764, 3.745, 17.16], [2.253, 9.306, 21.385], [4.02, 7.101, 25.504], [4.023, 4.296, 25.45], [4.123, 1.344, 20.112], [0.521, 1.489, 19.49], [0.518, 9.542, 25.448], [4.021, 5.67, 23.978], [7.865, 6.793, 19.754], [9.082, 2.97, 19.188], [7.527, 1.855, 25.519], [4.024, 0.423, 23.99], [0.525, 4.298, 25.445], [0.673, 6.606, 20.135], [5.777, 9.51, 23.499], [2.274, 6.79, 23.68], [5.777, 3.005, 25.084], [2.276, 1.537, 23.696], [9.446, 5.524, 19.94], [5.773, 6.784, 23.687], [0.555, 8.072, 21.598], [2.27, 9.513, 23.494], [9.275, 4.262, 23.494], [2.276, 3.009, 25.08], [5.776, 1.534, 23.702], [2.567, 9.746, 17.59], [2.387, 5.208, 20.003], [9.274, 1.538, 23.698], [7.524, 0.42, 23.991], [0.371, 2.833, 21.137], [4.39, 9.029, 17.032], [4.024, 5.442, 21.902], [2.272, 8.253, 25.073], [2.126, 10.47, 19.547], [5.808, 3.926, 21.349], [0.522, 5.672, 23.972], [7.528, 4.296, 25.452], [9.267, 9.513, 23.497], [9.212, 4.07, 21.332], [2.236, 3.814, 21.457], [0.523, 7.102, 25.5], [3.302, 1.626, 14.814], [2.183, 4.04, 18.158], [5.144, 4.991, 19.783], [9.57, 8.047, 19.494], [5.839, 6.374, 16.449], [0.616, 0.119, 21.817], [1.764, 4.229, 13.953], [5.765, 10.005, 12.93], [0.426, 6.652, 16.471], [2.216, 0.5, 16.146], [5.703, 10.416, 20.099], [6.705, 3.163, 17.027], [0.275, 1.375, 16.087], [7.178, 10.288, 16.099], [0.059, 0.16, 17.663], [6.897, 0.192, 14.277], [8.503, 3.831, 17.575], [7.418, 1.273, 20.253], [8.719, 9.728, 18.026], [4.092, 6.523, 18.264], [7.834, 1.73, 13.696], [5.311, 1.164, 15.154], [5.515, 7.68, 17.648], [10.353, 8.231, 12.959], [6.471, 6.096, 11.99], [5.368, 4.722, 17.699], [3.987, 6.576, 20.297], [5.777, 2.476, 19.783], [9.2, 2.389, 16.315], [9.475, 5.193, 16.71], [2.418, 7.79, 19.862], [1.331, 2.615, 15.029], [0.978, 5.868, 18.132], [5.719, 7.53, 19.823], [7.377, 5.186, 18.439], [0.883, 2.523, 17.758]]}, "structure_after_r2SCAN": {"cell_angstrom": [10.5, 10.5, 31.0], "elements": "O O Si O Si O O O O O Si Si O O O O O O O Si O O Si O O O O O Si O O O O Si O Si O Si O O Si O O O Si O O O Si O Si Si Si Si Si O O O O O O O O O Si Si Si Si O Si O Si O O O Hf O O O O O O O Hf Hf O O O O O Hf Hf O O O O O O Hf Hf O O Hf O Hf O O Hf Hf O Hf Hf O O Hf O Hf O O Hf O O O O O O Hf O Hf O O Hf O O O Hf O Hf Hf O O Hf Hf O Sc Sc O O O O Sc O Ta O O O Ta O O Ta Ta Sc Sc O O O Ta O O Sc Ta O O O O O O O O O", "tags": "111011001000011111000100110010101011101010011011010000000011000001111111212212121112222111212211112111111221122112221222212122221122111211222112111111111111111111111111111111111111", "positions_angstrom": [[10.531, 10.201, 14.709], [10.387, 4.243, 9.914], [1.236, 0.67, 9.517], [2.556, 7.418, 8.951], [9.833, 8.787, 14.25], [8.393, 9.21, 13.646], [2.048, 0.667, 8.124], [3.734, 3.728, 6.19], [1.257, 9.639, 10.029], [0.396, 8.59, 7.906], [4.088, 7.032, 8.601], [5.14, 9.681, 7.072], [4.251, 5.845, 7.513], [3.144, 0.901, 13.16], [4.083, 10.283, 10.967], [4.209, 2.466, 11.334], [0.369, 7.352, 10.301], [0.762, 5.666, 12.172], [7.866, 5.01, 7.801], [4.957, 4.532, 6.875], [5.914, 10.472, 8.273], [10.281, 1.393, 9.392], [1.022, 4.642, 8.764], [4.654, 8.32, 7.811], [8.24, 10.441, 9.546], [6.287, 8.932, 10.41], [7.579, 8.41, 8.102], [7.849, 2.363, 8.541], [1.038, 4.444, 11.114], [9.134, 9.117, 6.03], [7.665, 7.553, 17.763], [1.551, 3.405, 7.852], [7.283, 4.449, 10.142], [1.189, 8.236, 9.254], [8.208, 1.968, 11.115], [10.361, 6.964, 11.768], [4.52, 7.812, 12.018], [7.139, 3.821, 8.621], [3.82, 3.46, 13.847], [9.204, 5.132, 5.658], [4.627, 3.558, 12.432], [6.347, 9.361, 5.996], [3.873, 10.435, 6.398], [2.131, 4.912, 9.949], [5.159, 9.238, 11.538], [7.524, 7.031, 5.915], [4.2, 5.066, 11.956], [1.349, 3.299, 12.16], [2.306, 0.413, 6.54], [2.062, 1.414, 10.645], [7.704, 5.474, 6.253], [7.001, 9.549, 9.096], [0.225, 5.644, 6.046], [2.143, 3.384, 6.31], [7.676, 8.526, 6.477], [5.615, 3.677, 8.092], [6.231, 4.824, 5.846], [2.024, 1.841, 5.807], [4.938, 6.52, 9.855], [8.472, 4.174, 12.467], [0.423, 7.21, 5.59], [0.58, 5.734, 7.64], [1.295, 9.807, 5.875], [1.266, 4.502, 5.481], [0.193, 8.676, 6.315], [5.023, 6.37, 11.458], [7.806, 5.288, 11.448], [8.684, 1.479, 9.649], [8.865, 6.492, 11.431], [7.721, 2.729, 12.454], [6.186, 3.209, 12.656], [3.332, 1.112, 11.587], [9.627, 6.003, 23.327], [4.463, 7.297, 21.3], [7.878, 8.756, 25.1], [6.13, 7.467, 24.721], [4.503, 0.216, 17.785], [2.632, 3.483, 23.137], [2.805, 1.798, 19.453], [4.381, 1.073, 25.159], [9.794, 7.856, 15.631], [7.909, 2.104, 21.302], [0.911, 4.599, 21.466], [9.634, 2.225, 24.725], [0.879, -0.361, 23.626], [6.135, 3.475, 23.14], [0.883, 1.073, 25.154], [1.401, 5.673, 14.904], [7.939, 0.088, 17.981], [1.734, 7.744, 16.824], [9.628, 7.468, 24.719], [9.76, 8.612, 21.046], [4.375, 8.758, 25.095], [7.879, 6.316, 25.147], [4.43, 2.083, 21.331], [7.769, 4.66, 21.248], [4.205, -0.633, 21.474], [8.096, 7.371, 20.96], [7.879, 4.884, 23.62], [6.3, 0.743, 17.053], [7.916, -0.712, 21.555], [9.696, -0.48, 19.625], [6.269, 8.339, 21.082], [4.047, 2.989, 16.746], [2.635, 8.496, 21.049], [4.376, 6.318, 25.146], [4.379, 3.513, 25.092], [4.488, 0.59, 19.829], [0.943, 0.654, 19.34], [0.875, 8.759, 25.091], [4.378, 4.886, 23.62], [8.216, 6.17, 19.32], [9.098, 2.4, 19.027], [7.883, 1.071, 25.162], [4.38, -0.361, 23.633], [0.881, 3.514, 25.088], [1.004, 5.864, 19.765], [6.133, 8.726, 23.142], [2.63, 6.006, 23.323], [6.134, 2.222, 24.727], [2.632, 0.754, 23.338], [9.757, 4.802, 19.497], [6.129, 6.0, 23.33], [0.867, 7.338, 21.216], [2.627, 8.729, 23.137], [9.632, 3.478, 23.137], [2.632, 2.225, 24.723], [6.132, 0.75, 23.345], [2.933, 9.287, 17.208], [2.691, 4.452, 19.632], [9.63, 0.754, 23.341], [7.881, -0.363, 23.634], [0.693, 2.116, 20.808], [4.648, 8.36, 16.659], [4.352, 4.667, 21.539], [2.628, 7.47, 24.716], [2.533, 9.698, 19.253], [6.152, 3.181, 20.983], [0.878, 4.888, 23.615], [7.884, 3.512, 25.095], [9.623, 8.729, 23.14], [9.492, 3.347, 20.949], [2.59, 3.071, 21.097], [0.88, 6.318, 25.142], [3.654, 1.636, 14.923], [2.463, 3.393, 17.816], [5.366, 4.166, 19.39], [9.96, 7.329, 18.986], [6.113, 5.793, 16.026], [1.016, -0.607, 21.433], [1.853, 4.005, 13.88], [5.868, 9.91, 12.829], [0.56, 6.309, 16.345], [2.514, 0.21, 15.927], [6.08, 9.659, 19.699], [7.051, 2.649, 16.812], [0.6, 1.041, 15.986], [7.286, 9.829, 15.852], [0.442, -0.332, 17.434], [7.07, 0.025, 14.108], [8.788, 3.36, 17.402], [7.83, 0.575, 19.928], [9.104, 9.046, 17.564], [4.424, 5.836, 17.902], [7.977, 1.637, 13.635], [5.595, 0.972, 15.099], [5.815, 7.054, 17.272], [10.539, 8.001, 13.002], [6.509, 6.079, 11.994], [5.629, 4.127, 17.276], [4.345, 5.817, 19.935], [6.146, 1.698, 19.371], [9.486, 2.034, 16.126], [9.638, 4.875, 16.567], [2.77, 6.988, 19.584], [1.61, 2.512, 15.182], [1.372, 5.255, 17.74], [6.056, 6.794, 19.469], [7.503, 4.699, 18.117], [1.012, 2.039, 17.76]]}, "run_times": ["melt and quench of 2 cells with the learned potential PET-MAD, 64 runs (180 atoms): 2,666 to 7,675 s each on 4 vCPUs (AMD EPYC, Intel Xeon).", "r²SCAN relaxation, 128 runs (180 atoms): 144 to 955 s each on 16 vCPUs (AMD EPYC, Intel Xeon).", "HSE06 single point, 4 runs (180 atoms): 532 to 933 s each on 16 vCPUs (AMD EPYC)."]}